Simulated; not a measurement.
{"formula": "YbBO3", "space_group": "R-3c", "property": "lattice thermal conductivity", "of": {"temperature_K": 300}, "method": {"name": "the phonons' Boltzmann equation with three-phonon, four-phonon and isotope scattering but none by spins, and wave-like tunnelling between branches, on forces from r²SCAN", "program": "The DFT code, phono3py 4.13 and FourPhonon 1.3, with our own scripts for the force constants", "known_error": "In our test of r²SCAN near 300 K on 44 crystals that are bonded in three dimensions, it lay typically 13% above single crystals' measured values and 50% above polycrystals', and one in ten was off by a factor of 2. None of those was a metal or a magnet, or held hydrogen."}, "notes": ["The conductivity is a mean over directions, for the perfect lattice as it is at 0 K, whether or not that survives to this temperature.", "The force constants were fitted to the forces in 96 randomly displaced supercells, with Born charges found by perturbation theory with PBEsol+U, on the crystal as relaxed in that, with a U of 5.4 eV on Yb.", "The forces are those of the ferromagnetic state that was calculated, at 0 K. Heat that the spins carry is left out, and so is their scattering of phonons. That scattering would lower the lattice's part, above all where the spins are disordered. In our test at 300 K, MnF₂, MnO and MnTe, and NiO and Fe₂O₃ with a U, came out at 0.7 to 1.4 times their measured conductivities, but Cr₂O₃ at 3.4 times.", "The strongest bonds set the cubic forces' share, which says little of a loosely held atom.", "The carriers' medians are weighted by the heat that each mode carries, and that of the free path needn't be the product of the other two. These medians follow whichever modes still carry the heat, so more scattering can raise them.", "Branches are counted from the lowest at each wavevector.", "The phonons' mesh has 1,089 wavevectors, and a listed mode's share of the heat is that of all its equivalent wavevectors together. The modes nearest Γ also stand for the longer waves that the mesh misses, so their shares, and those of the lowest frequencies, depend on the mesh.", "Tunnelling between branches is in the conductivity, and is left out of the shares of the heat and of the medians.", "The heat capacity and the diffusivity too are the vibrations' alone.", "Wavevectors q are in the reciprocal axes of the conventional cell.", "The values leave out spin–orbit coupling.", "The remaining notes are on the crystal's structure and ground state.", "The measured crystal that matches it was made under high pressure, and may be only metastable at normal pressure.", "A real form can lie above another if it is made at high pressure or temperature. DFT can also misrank two forms, as r²SCAN puts rutile above anatase, and hcp Co above bcc.", "r²SCAN binds trivalent Yb too weakly, by about 0.6 eV for each Yb atom beyond its usual error, and divalent YbCl₂ by 0.4, in our tests against measurement. It also puts Yb's filled 4f levels too high, which narrows the gap of a compound of divalent Yb or closes it.", "Beside the open 4f shell of trivalent Ce, Eu or Yb, the gap in r²SCAN usually opens at the 4f levels, and was 4 to 8 times too narrow in our tests on five oxides.", "r²SCAN can choose the wrong magnetic order, or give one to a crystal that really has none."], "caution": "Some of these results are doubtful; see the notes after them.", "structure": {"cell": {"a": 4.924, "c": 16.302}, "sites": [["Yb", "6b", 0, 0, 0], ["B", "6a", 0, 0, 0.25], ["O", "18e", 0.2798, 0, 0.25]], "relaxed_in": "r²SCAN", "starting_structure": "a measured one from the Crystallography Open Database"}, "values": {"conductivity_W_per_m_K": 5.8, "conductivity_by_axis_W_per_m_K": {"a": 5.1, "b": 5.1, "c": 7.3}, "isotopically_pure_conductivity_W_per_m_K": 6.0, "conductivity_in_100_nm_grains_W_per_m_K": 3.9, "conductivity_by_axis_within_one_100_nm_grain_W_per_m_K": {"a": 3.8, "b": 3.8, "c": 4.0}, "frequency_below_which_heat_is_carried_in_100_nm_grains_cm-1": {"50%": 78, "90%": 181}, "percent_of_heat_by_the_lowest_three_branches_in_100_nm_grains": 63, "lattice_thermal_diffusivity_mm2_per_s": 2.4, "isochoric_heat_capacity_MJ_per_m3_K": 2.4, "heat_carriers": {"median_free_path_nm": 29, "median_speed_km_per_s": 2.8, "median_lifetime_ps": 9.2, "percent_of_heat_capacity_that_carries_half_the_heat": 1.0}, "frequency_below_which_heat_is_carried_cm-1": {"50%": 58, "90%": 151}, "percent_of_heat_by_frequency_cm-1": {"0 to 25": 10, "25 to 50": 31, "50 to 75": 21, "75 to 100": 13, "100 to 125": 9, "125 to 150": 5, "150 to 175": 3, "175 to 200": 1, "200 to 225": 1, "225 to 250": 1, "over 250": 4}, "percent_of_heat_by_branch": {"1": 20, "2": 22, "3": 32, "4": 6, "5": 6, "6": 2, "7 to 30": 11}, "modes_that_carry_the_most_heat": [{"branch": 3, "at": "q = (0, 0, 1/3)", "equivalent_wavevectors": 2, "frequency_cm-1": 34, "speed_km_per_s": 4.9, "lifetime_ps": 210, "percent_of_heat": 11.3}, {"branch": 3, "at": "q = (1/11, 0, 0)", "equivalent_wavevectors": 6, "frequency_cm-1": 44, "speed_km_per_s": 6.1, "lifetime_ps": 21, "percent_of_heat": 5.0}, {"branch": 2, "at": "q = (1/11, 0, 0)", "equivalent_wavevectors": 6, "frequency_cm-1": 21, "speed_km_per_s": 3.0, "lifetime_ps": 54, "percent_of_heat": 3.2}, {"branch": 1, "at": "q = (0, 1/11, 1/3)", "equivalent_wavevectors": 6, "frequency_cm-1": 29, "speed_km_per_s": 2.9, "lifetime_ps": 60, "percent_of_heat": 2.8}, {"branch": 3, "at": "q = (1/11, 0, 1/3)", "equivalent_wavevectors": 6, "frequency_cm-1": 58, "speed_km_per_s": 5.7, "lifetime_ps": 13, "percent_of_heat": 2.3}, {"branch": 3, "at": "q = (0, 1/11, 1/3)", "equivalent_wavevectors": 6, "frequency_cm-1": 52, "speed_km_per_s": 5.0, "lifetime_ps": 16, "percent_of_heat": 2.3}, {"branch": 2, "at": "q = (1/11, 0, 1/3)", "equivalent_wavevectors": 6, "frequency_cm-1": 24, "speed_km_per_s": 2.5, "lifetime_ps": 52, "percent_of_heat": 1.8}, {"branch": 1, "at": "q = (1/11, 0, 0)", "equivalent_wavevectors": 6, "frequency_cm-1": 19, "speed_km_per_s": 2.8, "lifetime_ps": 31, "percent_of_heat": 1.6}], "heat_capacity_weighted_anharmonic_linewidth_percent_of_frequency": 2.0, "cubic_forces_at_classical_thermal_displacements_percent_of_harmonic": 14, "four_phonon_percent_of_heat_carrying_phonons_scattering": 6, "tunnelling_percent_of_conductivity": 5}, "ground_state": {"method": "r²SCAN", "program": "dft", "energy_above_hull_meV_per_atom": 35, "magnetic_order": "ferromagnetic", "kind_of_order_is_decided_in_this_method": false}, "notes_on_the_results": {"notes": ["The conductivity would be 7% higher without four-phonon scattering, and 1% higher in the relaxation-time approximation.", "Our own correction for the longest sound waves, which phono3py's mesh samples poorly, gives 14% of the conductivity.", "The grains' walls are taken to scatter every phonon. The conductivity in grains includes 0.26 W/(m K) of tunnelling, which was calculated again with the walls' scattering added to the modes' widths. The values by axis within one grain include tunnelling.", "Tunnelling isn't calculated again for the mean values without four-phonon scattering and with one isotope of each element, but is held at 0.26 W/(m K).", "By the fitted force constants, the lowest optical mode at Γ is 103 cm⁻¹, moving the atoms mostly perpendicular to c, with 69% of its kinetic energy on Yb and 30% on O; and the lowest mode of the waves that double the cell, at q = (0, 1/2, 1), is 46 cm⁻¹, moving the atoms mostly perpendicular to c, with 89% of its kinetic energy on Yb and 10% on O. A mode can be low because its atoms are heavy, so these shares needn't show which atom is held most loosely.", "The fitted force constants give no imaginary phonon.", "Its harmonic spectrum, by frozen waves, isn't settled, since shifts of the atoms by about 0.003 Å changed the energy or the moments by more than harmonic forces allow. So its stability isn't known, and the same may have spoilt the numbers here.", "The remaining notes are on the crystal's structure and ground state.", "The crystal lies 35 meV per atom above another structure of this formula, one built by analogy with a form of ErBO₃, in space group C2/c.", "The magnetic order is undecided, since the lowest states are too close to rank with confidence.", "A distortion to a lower symmetry strains the crystal by up to 0.8% and shifts atoms by up to 0.02 Å, which is averaged out in the structure that is given."]}, "run_times": {"this_property": ["Drawing of randomly displaced supercells: 1 s on 4 vCPUs (Intel Xeon).", "r²SCAN single point, 100 runs (spin-polarised): from 15 s (40 atoms, 12 k-points) to 1.7 min (50 atoms, 40 k-points) on 16 vCPUs (AMD EPYC), summing to 51 min.", "PBEsol+U single point, 4 runs (10 atoms, spin-polarised): from 6 s (48 k-points, light settings) to 80 s (100 k-points) on 4 vCPUs (AMD EPYC), summing to 1.9 min.", "PBEsol+U search for the lowest filling of the orbitals, 2 runs (10 atoms, 3×3×3 k-mesh, spin-polarised, light settings): 6 to 87 s each on 4 vCPUs (AMD EPYC).", "PBEsol+U relaxation (10 atoms, 100 k-points, spin-polarised, 8 steps): 1.9 min on 4 vCPUs (AMD EPYC).", "PBEsol+U relaxation (10 atoms, 320 k-points, spin-polarised, 2 steps): 42 s on 16 vCPUs (AMD EPYC).", "PBEsol+U single point with band energies (10 atoms, 320 k-points, bands at 157 k-points, spin-polarised): 19 s on 16 vCPUs (AMD EPYC).", "PBEsol+U single point with band energies (10 atoms, 320 k-points, bands at 32 k-points, spin-polarised): 34 s on 4 vCPUs (AMD EPYC).", "PBEsol+U DFPT permittivity and Born charges with their ground state (10 atoms, 144 k-points, spin-polarised): 68 s on 16 vCPUs (AMD EPYC).", "phono3py and FourPhonon, phonon Boltzmann transport with three-phonon scattering and randomly sampled four-phonon processes, after a fit of force constants to given forces (10 atoms, 1,089 three-phonon q-points): 5.0 min on 16 vCPUs (AMD EPYC).", "Together these used 16 vCPU-hours."]}}